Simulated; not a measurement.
{"material": "Ba2NiSi3", "space_group": "P-62m (189)", "method": "Plane-wave PAW DFT in our DFT code, on a perfect, fully ordered crystal, which may really be disordered, or stable only at another pressure or temperature. The main method, r²SCAN, relaxed it at 0 K within its space group, and searched its primitive cell for a lower electronic or magnetic state. Its Fermi surface is in r²SCAN, PBEsol, LAK (the meta-GGA of Lebeda, Aschebrock and Kümmel), HSE06 and r²SCAN with spin–orbit coupling, all from that structure and any moments, with no further search. Spin–orbit coupling is left out unless it's named. The interpolated bands were cut into sheets at a row of energies, for a thermal mean at 295 K, and Chambers's formula was summed over the electrons' semiclassical orbits on them, without magnetic breakdown. Except in any section on phonons, the scattering isn't calculated. Every state is assumed to have either the same mean free path λ or the same relaxation time, whose size then cancels from the weak-field Hall coefficient.", "definitions": "The Hall tensor R is that of E = (R B) × J, and is negative for electrons. Its mean is a third of its trace. The Hall density is 1/|eR|, from that mean, and counts the carriers only for a single round pocket. ρλ is the resistivity times an equal path, and its mean is that of the mean conductivity. The Hall mobility is the size of the mean R over the mean resistivity, so in an anisotropic metal it mixes directions. It's left out where the anisotropy is extreme, or puts it above the mobility for every choice of axes. The ballistic conductance is per area of the named plane. x lies along a, y in the plane of a and b, and z at right angles to both.", "tests": "Our tests, as shares of a Hall tensor's largest component (or of 0.5e-10 m³/C, if that is more), for assumed scattering: in the main method, finer meshes and sheets moved about 4,000 metals' tensors at 0 K by a median 0.3%, about one in 100 by over 10%, and the worst by 56%. Our own sum over the triangles stands in for the orbits where the usual sheets failed, where ρλ differs over tenfold between directions, or where the tensors at 0 and 295 K lie very far apart. In PBEsol, VASP with BoltzTraP2 repeated 131 cells of up to 8 atoms within a median 2.5% for equal paths and 5% for equal times, though a tenth were over about 20% off, and the worst 73%. The finer settings moved the mean transverse magnetoresistance at 100 T nm by a median 0.3% of itself and up to 20%, where it's over 0.001%. HSE06's k-mesh is twice as coarse as the others', and neither it nor the phonons' meshes were tested.", "lab_check": "Our Hall coefficients missed their lab check, which was fixed beforehand for equal paths. In 15 nonmagnetic compounds at room temperature, two of them silicides and none an aluminide, the main method's differed from the measured ones by a median 59%, with one sign wrong, and 5 of 14 elements' signs were wrong too. For equal times the compounds' differed by 57%, with no sign wrong. With the phonons' own scattering they differed by 39%, with no sign wrong, in the 14 that gave a value. Most of the measurements are of films or were read off figures, and three doubtful ones were left out. Other studies of three of our worst misses, which we looked for only afterwards, differ from those used by up to tenfold and lie nearer to ours, so these figures may overstate our errors up to twofold.", "doubts": ["Some of these results are doubtful; see the notes after them."], "with_the_phonons'_scattering": "Its phonons weren't calculated, so its stability is unchecked too.", "Hall_coefficient_at_295_K_for_assumed_scattering_1e-10_m3_C": {"r²SCAN": {"equal_mean_free_paths": {"field along a": -1.41, "field along c": -12.5, "mean": -5.12}, "equal_relaxation_times": {"field along a": 3.93, "field along c": 29.3, "mean": 12.4}}, "PBEsol": {"equal_mean_free_paths": {"field along a": -0.003, "field along c": -7.74, "mean": -2.58}, "equal_relaxation_times": {"field along a": 3.33, "field along c": 13.1, "mean": 6.59}}, "LAK": {"equal_mean_free_paths": {"field along a": -1.64, "field along c": -11.9, "mean": -5.06}, "equal_relaxation_times": {"field along a": 4.2, "field along c": 39.9, "mean": 16.1}}, "HSE06": {"equal_mean_free_paths": {"field along a": -2.82, "field along c": -33.5, "mean": -13.1}, "equal_relaxation_times": {"field along a": 4.27, "field along c": 22.5, "mean": 10.4}}, "r²SCAN with spin–orbit coupling": {"equal_mean_free_paths": {"field along a": -1.27, "field along c": -12.3, "mean": -4.94}, "equal_relaxation_times": {"field along a": 3.98, "field along c": 28.5, "mean": 12.2}}}, "its_mean_for_equal_paths": {"sign": "All 5 methods with a value have it negative, though they share that assumption.", "range_across_methods_1e-10_m3_C": 10.5, "as_percent_of_their_mean_size": 170.0, "equal_times_give_the_opposite_sign_in": ["r²SCAN", "PBEsol", "LAK", "HSE06", "r²SCAN with spin–orbit coupling"]}, "by_band_in_r²SCAN_for_equal_paths": {"about": "The bands near the Fermi level, upwards in energy, but for those with next to no part. Two that a screw axis sticks together on a face of the zone count as one.", "bands": [{"percent_of_the_conductivity": 25.4, "part_of_the_mean_Hall_coefficient_1e-10_m3_C": -3.92}, {"percent_of_the_conductivity": 20.0, "part_of_the_mean_Hall_coefficient_1e-10_m3_C": -1.19}, {"percent_of_the_conductivity": 13.6, "part_of_the_mean_Hall_coefficient_1e-10_m3_C": 0.008}, {"percent_of_the_conductivity": 13.6, "part_of_the_mean_Hall_coefficient_1e-10_m3_C": -0.008}, {"percent_of_the_conductivity": 13.7, "part_of_the_mean_Hall_coefficient_1e-10_m3_C": 0.021}, {"percent_of_the_conductivity": 13.6, "part_of_the_mean_Hall_coefficient_1e-10_m3_C": -0.02}]}, "magnetoresistance": {"about": "The rise of the resistivity in a field, in % and to no finer than 0.001, for equal paths. It depends only on the field times the path. A mean is over fields and currents along x, y and z. These values have no lab check.", "transverse_mean": {"r²SCAN": {"100 T nm": 2.6, "1000 T nm": 99.0}, "PBEsol": {"100 T nm": 2.5, "1000 T nm": 83.0}, "LAK": {"100 T nm": 2.6, "1000 T nm": 100.0}, "HSE06": {"100 T nm": 2.8, "1000 T nm": 120.0}, "r²SCAN with spin–orbit coupling": {"100 T nm": 2.7, "1000 T nm": 98.0}}, "longitudinal_mean": {"r²SCAN": {"100 T nm": 1.1, "1000 T nm": 29.0}, "PBEsol": {"100 T nm": 1.1, "1000 T nm": 25.0}, "LAK": {"100 T nm": 1.1, "1000 T nm": 31.0}, "HSE06": {"100 T nm": 1.2, "1000 T nm": 32.0}, "r²SCAN with spin–orbit coupling": {"100 T nm": 1.1, "1000 T nm": 29.0}}, "in_r²SCAN_at_100_T_nm": {"field along x": {"current along x": 1.6, "current along y": 4.3, "current along z": 0.33}, "field along y": {"current along x": 4.4, "current along y": 1.6, "current along z": 0.33}, "field along z": {"current along x": 3.3, "current along y": 3.3, "current along z": 0.082}}}, "Fermi_surface": {"r²SCAN": {"rho_lambda_1e-16_ohm_m2": {"along a": 75.9, "along c": 13.4, "mean": 29.7}, "mean_speed_1e5_m_s": 4.46, "ballistic_conductance_1e15_S_m2": {"(0001)": 0.414, "(10-10)": 0.12, "(11-20)": 0.12, "(10-11)": 0.39}}, "PBEsol": {"rho_lambda_1e-16_ohm_m2": {"along a": 56.4, "along c": 13.7, "mean": 27.7}, "mean_speed_1e5_m_s": 4.12, "ballistic_conductance_1e15_S_m2": {"(0001)": 0.411, "(10-10)": 0.148, "(11-20)": 0.148, "(10-11)": 0.392}}, "LAK": {"rho_lambda_1e-16_ohm_m2": {"along a": 86.8, "along c": 13.3, "mean": 30.5}, "mean_speed_1e5_m_s": 4.46, "ballistic_conductance_1e15_S_m2": {"(0001)": 0.414, "(10-10)": 0.109, "(11-20)": 0.11, "(10-11)": 0.388}}, "HSE06": {"rho_lambda_1e-16_ohm_m2": {"along a": 104.0, "along c": 13.0, "mean": 31.3}, "mean_speed_1e5_m_s": 5.68, "ballistic_conductance_1e15_S_m2": {"(0001)": 0.417, "(10-10)": 0.0976, "(11-20)": 0.0981, "(10-11)": 0.391}}, "r²SCAN with spin–orbit coupling": {"rho_lambda_1e-16_ohm_m2": {"along a": 75.9, "along c": 13.4, "mean": 29.7}, "mean_speed_1e5_m_s": 4.44, "ballistic_conductance_1e15_S_m2": {"(0001)": 0.413, "(10-10)": 0.119, "(11-20)": 0.12, "(10-11)": 0.389}}}, "at_0_K": {"Hall_coefficient_1e-10_m3_C": {"r²SCAN": {"equal_mean_free_paths": {"field along a": -2.29, "field along c": -19.1, "mean": -7.88}, "equal_relaxation_times": {"field along a": 4.0, "field along c": 26.2, "mean": 11.4}}}, "largest_change_of_a_component_with_finer_meshes_and_sheets_in_r²SCAN": {"equal_mean_free_paths": {"1e-10_m3_C": 0.098, "percent_of_the_largest_component": 0.5}, "equal_relaxation_times": {"1e-10_m3_C": 0.14, "percent_of_the_largest_component": 0.5}}}, "copper_calculated_likewise": {"Hall_coefficient_at_295_K_1e-10_m3_C": {"with_the_phonons'_scattering": {"r²SCAN": -0.399, "PBEsol": -0.389, "RPBE": -0.477}, "equal_mean_free_paths": {"r²SCAN": -0.357, "PBEsol": -0.358, "LAK": -0.35, "HSE06": -0.375}, "equal_relaxation_times": {"r²SCAN": -0.452, "PBEsol": -0.453, "LAK": -0.444, "HSE06": -0.472}}, "transverse_magnetoresistance_at_100_T_nm_percent": {"r²SCAN": 0.027, "PBEsol": 0.027, "LAK": 0.027, "HSE06": 0.028}}, "structure_in_r²SCAN": {"conventional_cell": {"lengths_A": [11.4325, 11.4325, 3.8873], "angles_deg": [90.0, 90.0, 120.0]}, "primitive_vectors_A": [[11.4325, 0.0, 0.0], [-5.7163, 9.9009, 0.0], [0.0, 0.0, 3.8873]], "fractional_sites": [["Ba", 0.2873, 0.0, 0.0], ["Ba", 0.0, 0.2873, 0.0], ["Ba", 0.7127, 0.7127, 0.0], ["Ba", 0.6179, 0.0, 0.0], ["Ba", 0.0, 0.6179, 0.0], ["Ba", 0.3821, 0.3821, 0.0], ["Ni", 0.0, 0.0, 0.0], ["Ni", 0.3333, 0.6667, 0.0], ["Ni", 0.6667, 0.3333, 0.0], ["Si", 0.8778, 0.0, 0.5], ["Si", 0.0, 0.8778, 0.5], ["Si", 0.1222, 0.1222, 0.5], ["Si", 0.2209, 0.538, 0.5], ["Si", 0.462, 0.6829, 0.5], ["Si", 0.3171, 0.7791, 0.5], ["Si", 0.538, 0.2209, 0.5], ["Si", 0.6829, 0.462, 0.5], ["Si", 0.7791, 0.3171, 0.5]]}, "notes_on_the_results": {"doubts": ["In HSE06 the program warned of a possible lower state, with a gap or unpaired spins, though true metals can get that warning too. None was searched for.", "The mean Hall coefficient's sign depends on the scattering: r²SCAN's for equal paths is the opposite of that for equal times, and so may be wrong.", "In r²SCAN its ρλ differs 5.7-fold between directions, so a polycrystal's Hall coefficient can lie far from this mean."]}, "run_times": ["r²SCAN relaxation of the crystal, with a search for lower electronic states, in our DFT code (18 atoms): 178 s on 32 vCPUs (AMD EPYC).", "r²SCAN Fermi sheets at 295 K, with their orbits in a magnetic field, in our DFT code (18 atoms): 251 s on 16 vCPUs (Intel Xeon).", "r²SCAN Fermi sheets at 0 K, with their orbits in a magnetic field, in our DFT code, 2 runs (18 atoms): 63 to 67 s each on 16 vCPUs (AMD EPYC, Intel Xeon).", "PBEsol Fermi sheets at 295 K, with their orbits in a magnetic field, in our DFT code (18 atoms): 52 s on 16 vCPUs (AMD EPYC).", "LAK Fermi sheets at 295 K, with their orbits in a magnetic field, in our DFT code (18 atoms): 202 s on 16 vCPUs (AMD EPYC).", "HSE06 Fermi sheets at 295 K, with their orbits in a magnetic field, in our DFT code (18 atoms): 240 s on 16 vCPUs (Intel Xeon).", "r²SCAN with spin–orbit coupling Fermi sheets at 295 K, with their orbits in a magnetic field, in our DFT code (18 atoms): 242 s on 16 vCPUs (AMD EPYC)."]}